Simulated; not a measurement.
{"material": "P-62m Pd₂Si(11-21) on Pm-3m YMg(111)", "family": "joints between two conductors", "design": {"substrate": "YMg", "film": "Pd2Si", "fit": 1}, "method": "One abrupt interface between two stoichiometric slabs in vacuum, at 0 K, with the film strained to the substrate. Indices are on the axes of each space group's standard setting. Each crystal was relaxed beforehand in r²SCAN+rVV10 in VASP. The learned potential PET-MAD ranked its faces and endings, and with D3 chose the arrangement, and but for magnetic metals and some other magnets set the film's thinning and inner displacements and each slab's far face, which DFT holds as they are. r²SCAN+rVV10 in our DFT code (PAW, 480 eV, dipole correction) relaxed up to 6 Å on each side of the interface, and the same atoms of each slab alone, for up to three pairs of endings. The values are those of the pair with the highest work of separation less the cost of its two cuts, which is the potential's less what the bare slabs gain in DFT.", "check_against_measurements": {"summary": "The works were compared with published values for 30 pairs. The 6 pairs of solid elements, whose values rest on estimated surface energies, were 0.27 J/m² off (root mean square), but the 24 of a metal on a carbide, nitride or boride, mostly measured as liquid drops and then raised by 28% (the median by which the solid metals' calculated surface energies exceed their liquids' measured surface tensions), were 1.3 J/m² too high on average, and their differences hardly beat predicting none (1.15 against 1.26 J/m²). The work functions of 41 faces, nearly all of elements, were 0.31 eV off, and 0.11 eV too low on average. Works between other compounds, and the distance, are unchecked. About a fifth of the library was added after this comparison: most of its magnets, ordered alloys and semimetals, every crystal of over 24 atoms, and those with Pr, Nd or a noble gas.", "properties": {"work of separation": {"bar": "missed, with an error in a change of 1.18 J/m², against a bar of 0.45 and 1.44 for predicting no change", "least_change_taken_as_resolved": "1.45 J/m²"}, "contact potential": {"bar": "missed, with an error in a change of 0.41 eV, against a bar of 0.30 and 0.82 for predicting no change", "least_change_taken_as_resolved": "0.45 eV"}}}, "warnings": ["Nothing tests how far the two crystals would react in time, or whether this interface could be grown. Other faces, endings or oxygen contents can give very different values."], "caution": "Some of these results are doubtful; see the notes after them.", "substrate": {"formula": "YMg", "space_group": "Pm-3m", "lattice_lengths_A": [3.802, 3.802, 3.802], "face": "(111)", "cells_in_the_ending": 1, "outer_planes_before_relaxing": "Y, Mg at 1.1 Å, Y at 2.2 Å", "on_the_relaxed_bare_face": "each element's outermost atom lies at a depth of 0.0 Å for Y and 1.0 Å for Mg", "bare_work_function_eV": 2.78}, "film": {"formula": "Pd2Si", "space_group": "P-62m", "lattice_lengths_A": [6.466, 6.466, 3.492], "face": "(11-21)", "cells_in_the_ending": 1, "outer_planes_before_relaxing": "Pd₂Si₂, Pd₃ at 0.6 Å, PdSi at 1.2 Å, Pd₂Si₂ at 2.5 Å", "on_the_relaxed_bare_face": "each element's outermost atom lies at a depth of 0.0 Å for Pd and 0.0 Å for Si", "note": "The lattice lengths are the unstrained crystal's, and the bare levels the strained film's.", "bare_work_function_eV": 5.09}, "fit": "2 cells of Pd₂Si(11-21) on 4 of YMg(111), with [11-2-6] along [1-21], in 100.2 Å² and 138 atoms; the film is strained by −2.1% and −4.0% in the plane and +4.0% along its normal", "values": {"work_of_separation_J_per_m2": 2.93, "shortest_distance_across_A": 2.76, "contact_potential_eV": 2.3}, "standard_errors": {}, "definitions": {"work_of_separation_J_per_m2": "The energy to part the interface into two relaxed slabs, with the film still strained.", "shortest_distance_across_A": "The shortest distance between an atom of the substrate and one of the film.", "contact_potential_eV": "The film's work function less the substrate's, on the bare faces that join."}, "search": ["the learned potential PET-MAD, with D3's dispersion, relaxed 32 placings of 2 pairs of endings, and has a work of separation of 3.05 J/m² for this one", "YMg ends, before relaxing and in one cell of its face, in Y, Mg at 1.1 Å, Y at 2.2 Å", "Pd₂Si ends, before relaxing and in one cell of its face, in Pd₂Si₂, Pd₃ at 0.6 Å, PdSi at 1.2 Å, Pd₂Si₂ at 2.5 Å"], "other_endings": ["in the same DFT with YMg ending in Mg, Y at 1.1 Å, Mg at 2.2 Å, which ranks 0.20 J/m² behind: contact potential +1.58 eV and work of separation 2.74 J/m², with a bare work function of 3.51 eV for YMg and Pd–Mg nearest across (its joined cell's furthest atom, of Pd, moved 1.56 Å; less sure, for a rearranged joined cell)"], "bonding": "shortest distance across 2.76 Å (Si–Mg, the film's atom first); contacts within 1.17 times their covalent radii and 0.7 Å of both atoms' shortest: Si–Mg 4.0 per nm² at 2.76–2.88 Å, Pd–Y 17.0 per nm² at 2.78–3.46 Å, Pd–Mg 14.0 per nm² at 2.81–3.23 Å, Si–Y 12.0 per nm² at 2.86–3.33 Å", "structure": {"cell_A": [[0.0, 9.314, 0.0], [-10.755, 0.0, 0.0], [0.0, 0.0, 38.4]], "symbols": "Mg Y Mg Y Mg Y Mg Y Mg Y Mg Y Mg Y Mg Y Mg Y Mg Y Mg Y Mg Y Mg Y Mg Y Mg Y Mg Y Mg Y Mg Y Mg Y Mg Y Mg Y Mg Y Mg Y Mg Y Si Pd Pd Pd Pd Pd Pd Si Si Si Pd Pd Pd Pd Pd Pd Si Si Si Pd Pd Pd Pd Pd Pd Si Si Si Pd Pd Pd Pd Pd Pd Si Si Si Pd Pd Pd Pd Pd Pd Si Si Si Pd Pd Pd Pd Pd Pd Si Si Si Pd Pd Pd Pd Pd Pd Si Si Si Pd Pd Pd Pd Pd Pd Si Si Si Pd Pd Pd Pd Pd Pd Si Si Si Pd Pd Pd Pd Pd Pd Si Si", "substrate_atoms": 48, "positions_from_the_learned_potential_A": [[-5.38, 3.1, 7.13], [-2.69, 1.54, 8.17], [-5.38, 9.31, 8.92], [-5.38, 3.1, 10.17], [-2.69, 1.55, 11.35], [-5.38, 0.0, 12.35], [-5.38, 3.1, 13.45], [-2.7, 1.56, 14.73], [-5.35, 0.0, 15.49], [-5.49, 3.18, 16.61], [-2.19, 1.26, 18.27], [-5.16, 0.31, 18.65], [-8.06, 7.76, 7.13], [-5.38, 6.2, 8.17], [-8.06, 4.65, 8.92], [-8.07, 7.76, 10.17], [-5.37, 6.21, 11.35], [-8.07, 4.66, 12.35], [-8.07, 7.76, 13.45], [-5.37, 6.21, 14.65], [-8.09, 4.66, 15.49], [-7.95, 7.85, 16.63], [-5.45, 6.49, 18.08], [-8.29, 4.95, 18.63], [-10.75, 3.1, 7.13], [-8.06, 1.54, 8.17], [-10.75, 9.31, 8.92], [-0.0, 3.1, 10.17], [-8.06, 1.55, 11.35], [0.0, 0.0, 12.35], [-10.76, 3.1, 13.45], [-8.08, 1.55, 14.64], [-0.02, 0.01, 15.57], [-0.0, 3.06, 16.74], [-8.0, 1.84, 18.07], [-10.13, 9.02, 18.71], [-2.69, 7.76, 7.13], [-10.75, 6.2, 8.17], [-2.69, 4.65, 8.92], [-2.69, 7.76, 10.17], [-10.75, 6.21, 11.35], [-2.69, 4.66, 12.35], [-2.69, 7.76, 13.45], [-10.75, 6.22, 14.73], [-2.67, 4.67, 15.56], [-2.7, 7.72, 16.75], [-0.5, 5.92, 18.27], [-3.3, 4.36, 18.69], [-9.41, 0.32, 31.17], [-9.42, 7.32, 31.27], [-9.42, 4.63, 30.71], [-5.45, 6.83, 30.79], [-2.63, 6.83, 30.78], [-1.96, 4.14, 30.13], [-6.12, 4.14, 30.14], [-0.45, 6.21, 30.2], [-7.62, 6.21, 30.2], [-9.42, 3.02, 28.95], [-9.42, 0.67, 28.71], [-9.42, 7.25, 28.37], [-0.07, 4.85, 28.23], [-8.01, 4.85, 28.23], [-1.84, 6.89, 27.99], [-6.24, 6.89, 27.99], [-0.44, 8.94, 27.57], [-7.64, 8.94, 27.56], [-9.42, 5.48, 26.39], [-9.42, 3.07, 26.39], [-9.41, 0.39, 25.89], [-0.08, 7.31, 25.83], [-8.01, 7.31, 25.83], [-7.26, 4.65, 25.44], [-0.78, 4.64, 25.43], [-5.81, 6.75, 25.15], [-2.28, 6.72, 25.2], [-9.36, 8.04, 23.96], [-9.37, 5.66, 23.91], [-9.43, 2.95, 23.37], [-5.44, 5.23, 23.34], [-2.65, 5.19, 23.41], [-7.18, 7.29, 23.03], [-0.81, 7.2, 23.06], [-0.42, 4.5, 22.79], [-7.65, 4.75, 22.58], [-3.95, 6.05, 21.39], [-9.34, 8.2, 21.4], [-9.7, 5.47, 21.08], [-10.64, 2.95, 19.51], [-8.07, 3.18, 20.84], [-1.73, 5.22, 20.82], [-6.25, 5.31, 20.58], [-0.69, 7.34, 20.65], [-7.55, 7.63, 19.67], [-4.04, 4.97, 31.17], [-4.04, 2.66, 31.27], [-4.04, 9.29, 30.71], [-0.07, 2.18, 30.79], [-8.01, 2.18, 30.78], [-7.33, 8.8, 30.13], [-0.74, 8.8, 30.14], [-5.83, 1.55, 30.2], [-2.24, 1.55, 30.2], [-4.04, 7.68, 28.95], [-4.04, 5.33, 28.71], [-4.04, 2.59, 28.37], [-5.45, 0.2, 28.23], [-2.63, 0.2, 28.23], [-7.22, 2.23, 27.99], [-0.86, 2.23, 27.99], [-5.82, 4.28, 27.57], [-2.26, 4.28, 27.56], [-4.04, 0.82, 26.39], [-4.04, 7.73, 26.39], [-4.04, 5.05, 25.89], [-5.46, 2.65, 25.83], [-2.63, 2.65, 25.83], [-1.92, 9.3, 25.43], [-6.2, 9.31, 25.44], [-0.43, 2.06, 25.21], [-7.64, 2.1, 25.15], [-4.09, 3.38, 23.95], [-4.08, 0.99, 23.91], [-4.04, 7.61, 23.37], [-0.05, 0.54, 23.41], [-8.02, 0.58, 23.33], [-1.89, 2.54, 23.06], [-6.27, 2.63, 23.03], [-5.81, 0.11, 22.56], [-2.28, 9.15, 22.79], [-9.51, 1.4, 21.39], [-4.14, 3.56, 21.39], [-3.75, 0.82, 21.09], [-5.37, 7.85, 20.84], [-2.82, 7.6, 19.52], [-7.25, 0.61, 20.54], [-0.97, 0.57, 20.82], [-5.91, 3.03, 19.63], [-2.03, 2.68, 20.65]], "relaxed_positions_A": [[-5.38, 3.1, 7.13], [-2.69, 1.54, 8.17], [-5.38, 9.31, 8.92], [-5.38, 3.1, 10.17], [-2.69, 1.55, 11.35], [-5.38, 0.0, 12.35], [-5.38, 3.1, 13.45], [-2.69, 1.55, 14.75], [-5.36, 0.01, 15.5], [-5.5, 3.18, 16.61], [-2.14, 1.19, 18.27], [-5.16, 0.32, 18.67], [-8.06, 7.76, 7.13], [-5.38, 6.2, 8.17], [-8.06, 4.65, 8.92], [-8.07, 7.76, 10.17], [-5.37, 6.21, 11.35], [-8.07, 4.66, 12.35], [-8.07, 7.76, 13.45], [-5.37, 6.22, 14.69], [-8.09, 4.67, 15.49], [-7.94, 7.83, 16.62], [-5.45, 6.49, 18.11], [-8.29, 4.96, 18.65], [-10.75, 3.1, 7.13], [-8.06, 1.54, 8.17], [-10.75, 9.31, 8.92], [-0.0, 3.1, 10.17], [-8.06, 1.55, 11.35], [0.0, 0.0, 12.35], [-10.76, 3.1, 13.45], [-8.08, 1.56, 14.68], [-0.02, 0.01, 15.58], [0.01, 3.05, 16.75], [-8.0, 1.83, 18.1], [-10.1, 8.97, 18.72], [-2.69, 7.76, 7.13], [-10.75, 6.2, 8.17], [-2.69, 4.65, 8.92], [-2.69, 7.76, 10.17], [-10.75, 6.21, 11.35], [-2.69, 4.66, 12.35], [-2.69, 7.76, 13.45], [-10.75, 6.21, 14.75], [-2.67, 4.67, 15.57], [-2.71, 7.7, 16.76], [-0.54, 5.86, 18.27], [-3.34, 4.32, 18.7], [-9.41, 0.32, 31.16], [-9.42, 7.33, 31.26], [-9.42, 4.64, 30.7], [-5.45, 6.84, 30.78], [-2.63, 6.84, 30.77], [-1.96, 4.15, 30.12], [-6.12, 4.15, 30.13], [-0.45, 6.22, 30.19], [-7.62, 6.22, 30.19], [-9.42, 3.03, 28.94], [-9.42, 0.68, 28.7], [-9.42, 7.26, 28.36], [-0.07, 4.86, 28.22], [-8.01, 4.86, 28.22], [-1.84, 6.89, 27.97], [-6.24, 6.89, 27.98], [-0.44, 8.95, 27.55], [-7.64, 8.95, 27.55], [-9.42, 5.49, 26.38], [-9.42, 3.08, 26.38], [-9.41, 0.4, 25.88], [-0.08, 7.32, 25.82], [-8.01, 7.32, 25.82], [-7.24, 4.68, 25.45], [-0.77, 4.65, 25.4], [-5.81, 6.77, 25.14], [-2.28, 6.72, 25.21], [-9.35, 8.06, 23.97], [-9.37, 5.68, 23.88], [-9.42, 2.97, 23.31], [-5.44, 5.25, 23.31], [-2.65, 5.21, 23.4], [-7.16, 7.31, 23.04], [-0.82, 7.21, 23.04], [-0.43, 4.51, 22.81], [-7.65, 4.76, 22.54], [-3.94, 6.03, 21.38], [-9.35, 8.15, 21.44], [-9.72, 5.44, 21.04], [-10.66, 2.97, 19.54], [-8.05, 3.14, 20.81], [-1.74, 5.2, 20.8], [-6.19, 5.26, 20.55], [-0.65, 7.28, 20.63], [-7.57, 7.59, 19.7], [-4.04, 4.98, 31.16], [-4.04, 2.67, 31.26], [-4.04, 9.3, 30.7], [-0.07, 2.18, 30.78], [-8.01, 2.18, 30.77], [-7.33, 8.81, 30.12], [-0.74, 8.81, 30.13], [-5.83, 1.56, 30.19], [-2.25, 1.56, 30.19], [-4.04, 7.68, 28.94], [-4.04, 5.34, 28.7], [-4.04, 2.6, 28.36], [-5.45, 0.21, 28.22], [-2.63, 0.21, 28.22], [-7.22, 2.24, 27.97], [-0.86, 2.24, 27.98], [-5.82, 4.29, 27.55], [-2.26, 4.29, 27.55], [-4.04, 0.83, 26.38], [-4.04, 7.74, 26.38], [-4.04, 5.05, 25.88], [-5.46, 2.66, 25.82], [-2.63, 2.66, 25.82], [-1.94, 9.31, 25.4], [-6.22, 9.34, 25.44], [-0.43, 2.06, 25.21], [-7.65, 2.11, 25.13], [-4.1, 3.39, 23.96], [-4.1, 1.02, 23.88], [-4.03, 7.63, 23.32], [-0.05, 0.55, 23.4], [-8.01, 0.6, 23.3], [-1.89, 2.56, 23.03], [-6.29, 2.65, 23.04], [-5.81, 0.12, 22.51], [-2.27, 9.17, 22.82], [-9.52, 1.37, 21.38], [-4.12, 3.52, 21.42], [-3.72, 0.8, 21.05], [-5.38, 7.81, 20.81], [-2.79, 7.63, 19.54], [-7.31, 0.56, 20.51], [-0.96, 0.54, 20.8], [-5.88, 3.01, 19.66], [-2.05, 2.63, 20.62]], "largest_force_eV_per_A": 0.018}, "notes_on_the_results": {"warnings": ["The joined cell has rearranged, moving an atom of Pd in Pd₂Si by 1.4 Å, and another search could end elsewhere."]}, "run_times": ["structure search with the learned potential PET-MAD and D3 (138 atoms): 465 s on 16 vCPUs (AMD EPYC).", "r²SCAN+rVV10 relaxation of a slab in our DFT code, 5 runs (48 to 138 atoms): 37 to 394 s each on 16 vCPUs (AMD EPYC, Intel Xeon).", "r²SCAN+rVV10 single point of a slab in our DFT code, 5 runs (48 to 138 atoms): 21 to 480 s each on 16 vCPUs (AMD EPYC)."]}